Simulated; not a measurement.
{"property": "binding of a point defect to a dislocation", "host": "SiC", "host_structure": "zinc-blende", "dislocation": "90° Shockley partial", "burgers_vector": "1/6⟨112⟩, 1.78 Å long", "line": "⟨110⟩", "glide_plane": "{111}", "core": "Si core", "form": "glide set, with the double-period reconstruction", "defect": "Ta in place of Si", "series": ["Substitutes for Si, and its vacancy, at the 90° Shockley partial (Si core; double period) in 3C-SiC, by defect", "Ta in place of Si at the dislocations of 3C-SiC, by dislocation"], "definition": "The defect's energy in the perfect crystal less that at its best place found at the core, each over the same cell without it, so that a positive value means attraction. The defect is defined by the atoms added and removed, and may take any shape. The main value has the Fermi level at the middle of each method's own gap, and on each side the charge that HSE06 makes stable there, among those found. The cores' own bands keep their filling.", "cell": "A periodic cell of 576 atoms, 12.3 Å long along the line, has two straight dislocations of opposite sign, joined by a ribbon of intrinsic stacking fault. Each lies 15 Å from the nearest other, and the cell was strained to cancel its mean stress, except along the line. The two cores are chemically unlike. One dislocation takes the defect.", "method": "Plane-wave PAW DFT in our DFT code, at 0 K, with no vibrations or spin–orbit coupling. Every run has a cutoff of 330 eV (the middle of its fade, and below the program's default for many elements) and Gaussian smearing of 0.01 eV. r²SCAN relaxed the structures, at its own lattice. The values in HSE06 and a dielectric-dependent r²SCAN hybrid (15.3% exact exchange, which is 1/ε∞ in r²SCAN) are single points on those. Each supercell's energy follows our DFT code's search for lower electronic states, magnetic ones included. The reference is a perfect supercell of 576 atoms with the same length along the line. Forces are under 0.02 eV/Å, at the k-point (¼, ¼, ¼). Charged cells have Kumagai and Oba's correction, with r²SCAN's static permittivity (a mean of 9.8), and the two cells are aligned by the potential at the atoms farthest from the cores. A charge counts only where our own test finds its carriers bound to the defect, and not spread through the cell or along a core. A carrier that only a hybrid's own relaxation would trap is missed.", "search": "At the core the learned potential PET-MAD made 64 relaxations, from unlike sites and from random leaps. At each charge of the main search another learned potential relaxed 44 starts. DFT relaxed 14 structures: the lowest of those and some sites picked for their strain or bonding, and at other charges its own lowest and some with a bond opened. The perfect crystal was searched likewise, with 3 in DFT.", "known_errors": "This kind of calculation missed its small check against measurements. In Si, r²SCAN binds neutral O 44% and neutral B 90% more strongly than measured, and neutral Au 53% more weakly, though measurements average over sites. A weaker check of sites, mostly against images of nitride alloys, passed with 9 of 10: in eight cases in GaN, AlN and diamond (four from one experiment) r²SCAN puts the solute on the observed side of the core, as its size alone would, and in GaN it picks the dislocation that gathers more Al, but not the one that gathers more Mg. Binding energies in other hosts, and the charge levels, are unchecked. In 15 repeats, a cell with 1.8 times the atoms changed r²SCAN's binding by 0.025 eV (3%) on average, and by up to 0.08 eV (20%) for a charged dopant in GaAs. In 5, a longer line changed it by 0.016 eV (1%) on average. In 29 random cases, two searches from different seeds, one twice as wide and neither with exchanges of atoms, gave main values within 0.05 eV in 25. For a vacancy and an interstitial in SiC they differed by 0.6 and 0.7 eV (19 and 66%). In 6 cases the energy at some charge differed by over 0.1 eV, so the other charges and the levels are less sure. On 67 bindings in 14 semiconductors, r²SCAN in VASP differed by 0.024 eV (2%) on average, and at most by 0.18 eV (43%), for Cu in InP. That leaves out five in which VASP ended in another spin state, and those in which it gave no value. In 58 tests of r²SCAN, PBEsol and RPBE on small cells, these settings gave forces within 0.5% of those at 600 eV with the default cores.", "charge": {"at_the_core": 1, "in_the_perfect_crystal": 1}, "binding_energy_eV": {"r²SCAN": 0.9, "HSE06": 0.88, "dielectric-dependent r²SCAN hybrid": 0.92}, "agreement": "All find attraction. They span 0.04 eV, or 4% of their mean size.", "by_charge": {"+2": {"r²SCAN at the core": "4 C at 2.03–2.08 Å, 1.0 μB, but not stable while the clean core is neutral, so the core itself may hold these carriers", "r²SCAN in the perfect crystal": "not calculated"}, "+1": {"r²SCAN at the core": "4 C at 2.02–2.09 Å, 0.0 μB", "r²SCAN in the perfect crystal": "4 C at 2.02 Å, 0.0 μB", "binding_eV": {"r²SCAN": 0.9, "HSE06": 0.88}}, "0": {"r²SCAN at the core": "4 C at 2.07–2.10 Å, 1.0 μB", "r²SCAN in the perfect crystal": "leaves electrons in a band"}, "−1": {"r²SCAN at the core": "leaves electrons in a band", "r²SCAN in the perfect crystal": "leaves electrons in a band"}}, "charge_levels": {"about": "Transitions between the charges that count, in eV above the perfect crystal's valence edge, so with no shallow, hydrogen-like ones. HSE06 has only the charges that r²SCAN makes stable in or near its gap, at the core or in the crystal. The core's are given only within the window in which the clean core stays neutral, as judged by the clean array's bands and by opening a bond to trap two carriers.", "r²SCAN": {"crystal's_gap": 1.72, "in_the_perfect_crystal": "none found", "window": [0.52, 1.72], "at_the_core": {"+1/0": 1.64}, "binding_eV_with_the_Fermi_level_at_the_window's_ends": [0.9, 0.98]}, "HSE06": {"crystal's_gap": 2.23, "in_the_perfect_crystal": "none found", "window": [0.64, 2.23], "at_the_core": {"+1/0": 2.02}, "binding_eV_with_the_Fermi_level_at_the_window's_ends": [0.88, 1.1]}}, "structures_in_r²SCAN": {"about": "Of the main states. Atoms are given in Å from the guest, with z along the line, and at the core y normal to {111}. The crystal's nearest neighbours are 1.89 Å apart. A Löwdin charge depends on its basis, and suits only a comparison of the two places.", "clean_core": {"period_ang": 6.16, "in_6.16_ang_of_line": {"rings_of_3_4_5_or_7_atoms": {"5": 4, "7": 8}, "atoms_without_their_four_usual_neighbours": {"Si bonded to 3 C and 1 Si": 4}}, "shortest_and_longest_bonds_ang": {"Si–C": [1.84, 2.04], "Si–Si": [2.34, 2.34]}, "least_and_greatest_bond_angle_deg": [94, 134]}, "at_the_core": {"ang_from_the_core's_middle": 1.9, "side": "away from the extra half-plane (stretched)", "clean_site's_Voronoi_volume_percent_over_the_crystal's": 9.2, "clean_site's_neighbours": {"C": 4}, "electron's_potential_energy_at_the_clean_site_over_the_far_atoms'_eV": -0.41, "nearest_atoms": "4 C at 2.02–2.09 Å", "ang_off_its_site": 0.04, "host_atoms_that_moved_over_0.3_bonds": 0, "Lowdin_charge_e": 1.27, "moment_added_to_the_cell_muB": 0.0, "charge_correction_eV": 0.11, "atoms": ["Ta 0.00 0.00 0.00", "C -0.59 1.93 -0.15", "C -1.91 -0.72 0.07", "C 1.14 -0.66 -1.57", "C 1.16 -0.67 1.60", "Si 0.47 2.63 1.25", "Si 0.28 0.00 3.11", "Si 0.27 0.01 -3.12", "Si -1.75 -2.62 0.07", "Si 1.04 -2.60 -1.49", "Si -2.81 -0.03 -1.49", "Si 1.05 -2.59 1.59", "Si -2.77 -0.03 1.65", "Si -0.25 2.65 -1.89", "Si 3.02 -0.05 -1.47"]}, "in_the_perfect_crystal": {"nearest_atoms": "4 C at 2.02 Å", "ang_off_its_site": 0.0, "host_atoms_that_moved_over_0.3_bonds": 0, "Lowdin_charge_e": 1.25, "moment_added_to_the_cell_muB": 0.0, "charge_correction_eV": 0.11, "atoms": ["Ta 0.00 0.00 0.00", "C 0.95 -0.67 -1.64", "C 0.95 -0.67 1.64", "C 0.00 2.02 0.00", "C -1.90 -0.67 0.00", "Si -0.01 0.01 -3.13", "Si -0.01 0.01 3.13", "Si -2.71 0.01 -1.57", "Si -0.91 2.55 -1.57", "Si -2.71 0.01 1.57", "Si -0.91 2.55 1.57", "Si -1.80 -2.56 0.00", "Si 1.82 2.55 0.00", "Si 0.90 -2.57 -1.56", "Si 0.90 -2.57 1.56", "Si 2.72 0.00 1.56", "Si 2.72 0.00 -1.56"]}}, "run_times": ["r²SCAN relaxation of the host alone in the dipole's cell, with a search for lower electronic states, in our DFT code (576 atoms): 19 s on one H100.", "a search of a defect's sites and shapes, with the learned potential PET-MAD, 2 runs (576 atoms): 248 to 336 s each on 16 vCPUs (AMD EPYC, Intel Xeon).", "r²SCAN relaxation of the defect in the dipole's cell, with a search for lower electronic states, in our DFT code, 14 runs (576 atoms): 31 to 85 s each on one H100.", "relaxations with a learned potential, and not DFT, 7 runs (576 atoms): 5 to 9 s each on one shared H100.", "HSE06 single point of the defect in the dipole's cell, with a search for lower electronic states, in our DFT code, 3 runs (576 atoms): 35 to 79 s each on one H100.", "HSE06 single point of the host alone in the dipole's cell, with a search for lower electronic states, in our DFT code (576 atoms): 29 s on one H100.", "r²SCAN relaxation of carriers that the clean core traps, in the dipole's cell, with a search for lower electronic states, in our DFT code, 2 runs (576 atoms): 20 to 21 s each on one H100.", "HSE06 single point of carriers that the clean core traps, in the dipole's cell, with a search for lower electronic states, in our DFT code (576 atoms): 29 s on one H100.", "dielectric-dependent r²SCAN hybrid single point of the defect in the dipole's cell, with a search for lower electronic states, in our DFT code (576 atoms): 47 s on one H100.", "dielectric-dependent r²SCAN hybrid single point of the host alone in the dipole's cell, with a search for lower electronic states, in our DFT code (576 atoms): 43 s on one H100.", "r²SCAN relaxation of the host alone in the perfect supercell, with a search for lower electronic states, in our DFT code (576 atoms): 245 s on 16 vCPUs (AMD EPYC).", "r²SCAN relaxation of the defect in the perfect supercell, with a search for lower electronic states, in our DFT code, 3 runs (576 atoms): 22 to 30 s each on one H100.", "HSE06 single point of the defect in the perfect supercell, with a search for lower electronic states, in our DFT code (576 atoms): 34 s on one H100.", "HSE06 single point of the host alone in the perfect supercell, with a search for lower electronic states, in our DFT code (576 atoms): 29 s on one H200.", "dielectric-dependent r²SCAN hybrid single point of the defect in the perfect supercell, with a search for lower electronic states, in our DFT code (576 atoms): 43 s on one H100.", "dielectric-dependent r²SCAN hybrid single point of the host alone in the perfect supercell, with a search for lower electronic states, in our DFT code (576 atoms): 36 s on one H200."]}